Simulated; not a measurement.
{"formula": "C24H20Cl2N4", "space_group": "P-1", "property": "relaxed structure and formation energy", "method": {"name": "r²SCAN+rVV10", "program": "dft", "known_error": "On molecular and organic crystals with hydrogen in our tests, none with a Hubbard U, it put 14 formation energies 0.1 eV per atom below their measured enthalpies, and made volumes 5% too small, on average. Its competing phases and elements may have used any of our builds. Put on one zero, their energies agreed within 0.13 meV per atom in nine of ten, but about one magnetic run in fifty ended in another state."}, "notes": ["DFT took every step of the relaxation. No distortion of lower symmetry was looked for, except any that an order of spins or orbitals brings, so the crystal may be unstable against one.", "The hull is built from a list of measured and predicted phases of these elements, in the same method. Most of those were relaxed by a learned potential and then loosely by DFT, which in a few left the potential's cell as it was.", "The formation energy leaves out zero-point energy, which matters with so much hydrogen.", "The cohesive energy is relative to free atoms, and not to free molecules.", "An organic compound can lie far above the hull and still keep, since its bonds change only over high barriers.", "The groups are judged by their atoms' distances, and leave out bonds to metals.", "A label such as C1 counts that element's sites, in the structure's order.", "The formation energy is relative to graphite, H₂ molecules, N₂ molecules and Cl₂ molecules.", "Our list of phases has no other structure of this formula, so none was compared.", "In a crystal of molecules, the gap in r²SCAN+rVV10 was typically 35 to 45% narrower than by G₀W₀ in our tests."], "caution": "Some of these results are doubtful; see the notes after them.", "structure": {"cell": {"a": 4.2, "b": 7.043, "c": 16.862, "alpha": 84.42, "beta": 85.28, "gamma": 76.84}, "sites": [["C", "2i", 0.0316, 0.2781, 0.329], ["C", "2i", 0.0251, 0.8941, 0.6995], ["C", "2i", 0.1156, 0.5471, 0.7107], ["C", "2i", 0.1913, 0.8113, 0.0725], ["C", "2i", 0.23, 0.2725, 0.3969], ["C", "2i", 0.3021, 0.5444, 0.7763], ["C", "2i", 0.3409, 0.4421, 0.0933], ["C", "2i", 0.3302, 0.728, 0.8004], ["C", "2i", 0.3628, 0.6259, 0.1168], ["C", "2i", 0.446, 0.4062, 0.4953], ["C", "2i", 0.4583, 0.3696, 0.8187], ["C", "2i", 0.489, 0.2694, 0.1333], ["H", "2i", -0.0106, 0.2161, 0.9653], ["H", "2i", 0.083, 0.4112, 0.691], ["H", "2i", 0.1977, 0.4388, 0.0429], ["H", "2i", 0.0673, 0.9181, 0.1142], ["H", "2i", 0.3649, 0.8774, 0.0334], ["H", "2i", 0.2887, 0.3748, 0.5479], ["H", "2i", 0.3519, 0.127, 0.4222], ["H", "2i", 0.3399, 0.7168, 0.5072], ["H", "2i", 0.4355, 0.2312, 0.7989], ["H", "2i", 0.4651, 0.1292, 0.116], ["N", "2i", 0.1919, 0.9006, 0.7604], ["N", "2i", 0.2575, 0.4282, 0.4255], ["Cl", "2i", 0.1306, 0.88, 0.3516]], "relaxed_in": "r²SCAN+rVV10", "before_relaxation": {"source": "a measured one from the Crystallography Open Database", "space_group": "P-1", "cell": {"a": 4.409, "b": 7.201, "c": 16.938, "alpha": 84.24, "beta": 87.92, "gamma": 78.7}, "sites": [["C", "2i", 0.027, 0.286, 0.329], ["C", "2i", 0.0343, 0.8821, 0.7001], ["C", "2i", 0.1152, 0.5444, 0.7101], ["C", "2i", 0.1845, 0.8061, 0.0762], ["C", "2i", 0.229, 0.2805, 0.3969], ["C", "2i", 0.3067, 0.541, 0.775], ["C", "2i", 0.3267, 0.4469, 0.097], ["C", "2i", 0.3427, 0.719, 0.7989], ["C", "2i", 0.3545, 0.6262, 0.1202], ["C", "2i", 0.4472, 0.4078, 0.4963], ["C", "2i", 0.4619, 0.371, 0.8167], ["C", "2i", 0.4702, 0.2802, 0.136], ["H", "2i", 0.0339, 0.1922, 0.9206], ["H", "2i", 0.0844, 0.4305, 0.6934], ["H", "2i", 0.206, 0.443, 0.0536], ["H", "2i", 0.2276, 0.9141, 0.0996], ["H", "2i", 0.2511, 0.8114, 0.0216], ["H", "2i", 0.3323, 0.3745, 0.5439], ["H", "2i", 0.3428, 0.1642, 0.4177], ["H", "2i", 0.3743, 0.6933, 0.509], ["H", "2i", 0.4386, 0.2546, 0.8009], ["H", "2i", 0.4441, 0.1652, 0.1194], ["N", "2i", 0.2058, 0.8882, 0.7599], ["N", "2i", 0.2512, 0.4273, 0.4271], ["Cl", "2i", 0.1246, 0.8974, 0.3493]]}}, "values": {"formation_energy_eV_per_atom": -0.016, "energy_above_hull_meV_per_atom": 251, "cohesive_energy_eV_per_atom": 5.09, "band_gap_eV": 2.53, "gap_is_direct": false, "least_direct_gap_eV": 2.67, "density_g_per_cm3": 1.5, "volume_Å3_per_atom": 9.65, "magnetic_order": "none", "covalent_groups_of_non_metals_per_formula_unit": {"C24H20Cl2N4": 1}, "dimensions_of_bonding": 0, "is_polar": false, "nearest_neighbours_Å": {"C–H": 1.08, "C–N": 1.27, "C–C": 1.37, "C–Cl": 1.75}, "neighbours": {"C1, C6 and C9": "3 C at 1.38 to 1.50 Å", "C2": "1 N at 1.30 Å, 1 C at 1.42 Å (N–C–C 126°) and 1 Cl at 1.75 Å", "C3, C7, C11 and C12": "1 H at 1.08 to 1.09 Å and 2 C at 1.37 to 1.42 Å (C–C–C 120 to 122°)", "C4": "3 H (2 at 1.09 and 1 at 1.10 Å) and 1 C at 1.50 Å", "C5": "1 H at 1.10 Å, 1 N at 1.27 Å and 1 C at 1.46 Å (N–C–C 122°)", "C8": "1 N at 1.36 Å and 2 C at 1.41 and 1.42 Å", "C10": "2 H at 1.10 Å (107° apart), 1 N at 1.45 Å and 1 C at 1.52 Å (N–C–C 110°)", "H1, H2, H3, H4, H5, H6, H7, H8, H9 and H10": "1 C at 1.08 to 1.10 Å", "N1": "2 C at 1.30 and 1.36 Å (118° apart)", "N2": "2 C at 1.27 and 1.45 Å (117° apart)", "Cl": "1 C at 1.75 Å"}, "lowest_mixture_of_other_formulas": [{"formula": "C", "share_of_atoms": 0.45}, {"formula": "NH4Cl", "space_group": "P-43m", "share_of_atoms": 0.24, "formation_energy_eV_per_atom": -0.706, "structure_is_from": "the Materials Project"}, {"formula": "NH3", "space_group": "P2_13", "share_of_atoms": 0.16, "formation_energy_eV_per_atom": -0.365, "structure_is_from": "the Materials Project"}, {"formula": "CH4", "space_group": "I-43m", "share_of_atoms": 0.15, "formation_energy_eV_per_atom": -0.258, "structure_is_from": "the Materials Project"}], "energy_above_that_mixture_meV_per_atom": 251}, "measured": ["Measured at 295 K: a = 4.409 Å, b = 7.201 Å, c = 16.938 Å, α = 84.24°, β = 87.92° and γ = 78.70° (Prasath et al., Acta Crystallographica E, 2010; COD 2227802). The relaxed volume is 8.0% smaller. In the measured cell, the relaxed fractional coordinates put every atom but H within 0.13 Å of its measured place, and every H within 0.81 Å. A measured place of H is often rough, above all where it was found with X-rays, which hardly see H and put it too near the atom that it is bonded to."], "notes_on_the_results": {"notes": ["Its volume ends 8% smaller than in the measured structure from which it began. The calculation leaves out thermal and zero-point expansion.", "The strongest bonds, judged by their lengths, form separate C₂₄H₂₀N₄Cl₂ groups, and the shortest contact between those is H–H at 2.26 Å. Between atoms other than H it is C–N at 3.16 Å.", "Started from a learned potential's guess instead, DFT ends with 50 of the 50 atoms over 0.15 Å from the places that are given, by up to 2.22 Å for H, in a cell that is strained by up to 42%. That is 73 meV lower for all 50 atoms together, though on another k-mesh.", "No moments survive from a start with parallel spins.", "The band gap is indirect, from the zone-boundary point k = (0.5, 0.5, 0.5) to a point near k = (0.12, 0, −0.46). The least direct gap lies at the zone-boundary point k = (0.5, 0.5, 0). Here k is in the reciprocal axes of the conventional cell."]}, "run_times": {"relaxation_and_ground_state": ["The learned potential PET-MAD, first guess at the structure, which DFT may not use (50 atoms): 78 s on 4 vCPUs (AMD EPYC).", "r²SCAN+rVV10 single point, 2 runs (50 atoms, spin-polarised): 10 s (18 k-points) and 10 s (20 k-points) on 16 vCPUs (AMD EPYC).", "r²SCAN+rVV10 relaxation, 7 runs (50 atoms): from 8 s (18 k-points, 2 steps) to 51 s (18 k-points, 21 steps) on 16 vCPUs (AMD EPYC), summing to 3.1 min.", "r²SCAN+rVV10 single point with band energies, 3 runs (50 atoms, 24 k-points): from 9 s (bands at 15 k-points) to 20 s (bands at 84 k-points) on 16 vCPUs (AMD EPYC), summing to 44 s.", "Together these used 71 vCPU-minutes."]}}